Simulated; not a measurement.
{"fragment": "Al(N(CH3)2)(iPr-amd)", "formula": "AlC10H23N3", "abbreviations": {"iPr-amd": "N,N'-diisopropylacetamidinate, C8H17N2"}, "face": "θ-CuAl₂(101)", "about": "Part of a network of reactions for the thermal atomic layer deposition of CuAl2 on itself. The slab was cut from the crystal at rev-vdW-DF2's lattice (a = 6.044, c = 4.870 Å), and is 6.3 Å thick, with its lowest 42% of atoms held and Al and Cu outermost. In rev-vdW-DF2 its surface energy is 20% above that of the lowest face that was tried, (001), at chemical potentials midway between those of the film's equilibria with its two neighbouring solids. In rev-vdW-DF2's tests of this slab with Cl, CO and an adatom, a finer k-mesh than the energies' moved an energy of adsorption by up to 0.03 eV (2.5%), a wider cell (where the site was the same) by 0.01 eV (1.1%), and more held layers by 0.11 eV (10.4%), where the percentages are of those energies' mean size. By rev-vdW-DF2's static energies this ending would take up more Al even at the film's Al-poor limit, so a lone fragment here binds to a face that would probably be partly covered. The film is taken to be this form of the crystal, though it may grow in another, or be amorphous.", "method": "Plane-wave PAW DFT. rev-vdW-DF2 made the structures and vibrations, from starts that learned potentials proposed, and r²SCAN+rVV10, optB88-vdW and RPBE are single points on those structures. optB88-vdW is close kin to rev-vdW-DF2, so their agreement shows little, and RPBE has no dispersion, so it binds large fragments too weakly. A star marks what is adsorbed. Each fragment is alone in its cell on a clean face, where a film that grows is crowded and rough. Energies are electronic, with no zero-point energy unless they say so. The slab is Al64Cu32, with its lowest 40 atoms held, in a cell of 1.88 nm² by 25 Å, with a dipole correction. Its k-mesh is 2×2 shifted for structures and 2×2 shifted for energies, which are extrapolated from a Gaussian smearing of 0.2 eV. Each energy had a search for lower electronic states. rev-vdW-DF2's also tested for a magnet, and the other methods have spin only where it found one. Free molecules and solids were relaxed in rev-vdW-DF2 too, in cells and meshes of their own, and each method has one cutoff for them and the slab. Atoms count as bonded within 1.22 times the sum of their covalent radii plus 0.1 Å, and hollows of different stacking aren't told apart. Wavenumbers are with the slab held still, so by the reduced mass the stretch of a bond to one of its atoms is too low, by up to about half where that atom is much the lighter.", "search": "The learned potential PET-MAD relaxed 112 starts, which were made by docking it at random sites. It then tried 96 changes to the lowest. Another learned potential relaxed 144 more starts. DFT relaxed 4 of the proposed structures.", "known_errors": ["Against 9 binding energies of H, O and small molecules on Ru, Rh and Ir, derived from measurements, the mean absolute error was 0.33 eV (29% of the mean size) in rev-vdW-DF2, 0.49 (43%) in r²SCAN+rVV10, 0.33 (29%) in optB88-vdW and 0.29 (25%) in RPBE. In rev-vdW-DF2, all of them were too strong. RPBE's error is mostly that of NH₃ and two alkanes, which it binds too weakly or not at all. In rev-vdW-DF2, 7 differences between them of over 0.2 eV (0.61 on average) were 25% off, and 100% had the right sign. So rev-vdW-DF2 missed our pass mark (0.2 eV and 25%, with differences under 50% off and 85% right in sign). Trends between faces are barely tested. No measured case had a halogen, a precursor or a large ligand, or was on Mo or a compound.", "In all 26 whole reactions that were checked against tabulated enthalpies (of metal halides, carbonyls and RuO₄), all four methods put the way from the gaseous precursor to the film too far uphill, by a mean 1.6 to 1.9 eV a molecule (47% to 57% of the mean size). Their spread doesn't show this error, and how it's shared among the steps is unknown.", "A random 75 early fragments were searched again, about three times as hard and from another seed. In rev-vdW-DF2 that found a state over 0.1 eV lower (3% of a mean formation energy) in 6 of them, by at most 0.8 eV. The larger ones among them had had about 50 to 65 starts on PET-MAD, where later ones have 112."], "formation_energy_eV": {"reaction": "Al(solid) + 10 CH4(g) + 3 NH3(g) → Al(N(CH3)2)(iPr-amd)* + 13 H2(g)", "rev-vdW-DF2": 5.36, "r²SCAN+rVV10": 6.13, "optB88-vdW": 4.92, "RPBE": 9.25, "range": "4.33 eV, 67% of their mean size (1.21 eV without RPBE)", "signs": "agree"}, "in_rev-vdW-DF2": {"bonded": "Al to 1 Al and 1 Cu; N to 1 Al", "bonds_to_the_slab_Å": {"Al1–Cu(s)": [2.34], "Al1–Al(s)": [2.86], "N33–Al(s)": [1.99]}, "own_bonds_Å": {"Al1–C6": 2.34, "C2–C6": 1.5, "Al1–N7": 1.92, "C6–N7": 1.34, "N7–C8": 1.46, "C8–C10": 1.53, "C8–C14": 1.53, "Al1–N18": 1.93, "C6–N18": 1.35, "N18–C19": 1.46, "C19–C21": 1.53, "C19–C25": 1.53, "Al1–N33": 1.98, "C29–N33": 1.48, "N33–C34": 1.48}, "bader_charge_e": 0.36, "bader_charges_e": {"Al1": 2.16, "C2": 0.02, "C6": 0.96, "N7": -1.36, "C8": 0.37, "C10": 0.03, "C14": 0.01, "N18": -1.35, "C19": 0.39, "C21": 0.01, "C25": 0.02, "C29": 0.28, "N33": -1.5, "C34": 0.29}, "work_function_eV": {"clean": 4.58, "with_it": 3.45}, "d_band_centre_of_the_bonded_atoms_when_clean_eV": -3.3, "largest_move_of_a_slab_atom_Å": 0.12, "poses_and_their_eV_above_it_on_the_structures_mesh": [["Al to 1 Al and 1 Cu; N to 1 Al", 0.0], ["Al to 1 Al and 1 Cu; N to 1 Al", 0.02], ["Al to 1 Al and 1 Cu; N to 1 Al", 0.06]], "structure_Å": "Al1 0.00 0.00 1.92; C2 0.13 2.04 5.17; H3 -0.10 3.07 4.87; H4 -0.63 1.72 5.89; H5 1.11 2.03 5.65; C6 0.12 1.15 3.96; N7 1.17 0.85 3.19; C8 2.55 1.34 3.30; H9 3.02 1.01 2.35; C10 3.33 0.66 4.43; H11 4.39 0.95 4.37; H12 2.95 0.94 5.42; H13 3.27 -0.44 4.34; C14 2.67 2.86 3.33; H15 3.71 3.15 3.15; H16 2.05 3.32 2.54; H17 2.37 3.29 4.30; N18 -1.00 0.56 3.48; C19 -2.35 0.87 3.93; H20 -2.33 1.00 5.03; C21 -2.86 2.18 3.30; H22 -2.90 2.07 2.21; H23 -3.87 2.42 3.66; H24 -2.19 3.03 3.53; C25 -3.28 -0.29 3.61; H26 -3.31 -0.47 2.52; H27 -2.95 -1.21 4.11; H28 -4.31 -0.07 3.93; C29 1.62 -2.35 2.40; H30 2.40 -1.78 1.88; H31 1.70 -2.15 3.49; H32 1.80 -3.43 2.23; N33 0.28 -1.96 1.91; C34 -0.76 -2.75 2.61; H35 -1.76 -2.50 2.23; H36 -0.60 -3.83 2.45; H37 -0.73 -2.55 3.70; Cu(s) -0.34 0.38 -0.36; Al(s) 0.08 -2.05 -0.07"}, "run_times": ["a search for a fragment's poses with the learned potential PET-MAD (133 atoms): 1,973 s on 16 vCPUs (Intel Xeon).", "relaxations with a learned potential, and not DFT (133 atoms): 19 s on one shared H100.", "rev-vdW-DF2 relaxation of a slab, 5 runs (96 to 133 atoms): 142 to 1,118 s each on 16 vCPUs (AMD EPYC, Intel Xeon).", "rev-vdW-DF2 single point on a slab, with a search for lower electronic states, 3 runs (96 to 133 atoms): 40 to 200 s each on 16 vCPUs (AMD EPYC, Intel Xeon).", "r²SCAN+rVV10 single point on a slab, with a search for lower electronic states, 2 runs (96 to 133 atoms): 136 to 380 s each on 16 vCPUs (Intel Xeon).", "optB88-vdW single point on a slab, with a search for lower electronic states, 2 runs (96 to 133 atoms): 31 to 176 s each on 16 vCPUs (AMD EPYC, Intel Xeon).", "RPBE single point on a slab, with a search for lower electronic states, 2 runs (96 to 133 atoms): 27 to 68 s each on 16 vCPUs (AMD EPYC, Intel Xeon).", "rev-vdW-DF2 force constants of an adsorbate by finite differences in the DFT code, 7 runs (133 atoms): 740 to 2,797 s each on 16 vCPUs (AMD EPYC, Intel Xeon)."]}